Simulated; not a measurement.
{"formula": "CaLaY2", "space_group": "R-3m", "property": "Bader charges", "method": {"name": "r²SCAN, with Bader's analysis of an all-electron density by linearised augmented plane waves (LAPW), on the structure that was relaxed by PAW", "program": "The DFT code, after a first analysis in the DFT code", "known_error": "LAPW is used since a first analysis by PAW showed a very flat density between the atoms. There a small change of the density can create, remove or multiply the electrons outside the atoms, and the DFT code warns that even a small error or strain can change an atom's charge by over 1 e. We give no figure for LAPW's own error, and these values are for one functional, one volume and one k-mesh, and for its default basis. A larger basis can still change or remove a faint maximum."}, "notes": ["A Bader charge is not an oxidation state: in a salt it's usually smaller, and in an alloy it also counts how the atoms share the space.", "Our own script averages the atoms' charges, and gives any maximum of the density on a bond between two like atoms of a non-metal or metalloid to those atoms.", "Electrons between the atoms, as in an electride, count as an atom's unless the density has a maximum there."], "caution": "The crystal's structure or ground state is in some doubt; see the notes after the results.", "structure": {"cell": {"a": 3.697, "c": 36.749}, "sites": [["Ca", "3a", 0, 0, 0], ["La", "3b", 0, 0, 0.5], ["Y", "6c", 0, 0, 0.2468]], "relaxed_in": "r²SCAN", "starting_structure": "a calculated one from the Alexandria database"}, "values": {"mean_charges_e": {"Ca": 0.99, "La": -0.25, "Y": -0.37}, "mean_basin_volumes_Å3": {"Ca": 21.5, "La": 38.5, "Y": 42.5}}, "ground_state": {"method": "r²SCAN", "program": "dft", "energy_above_hull_meV_per_atom": null, "magnetic_order": "ferromagnetic", "kind_of_order_is_decided_in_this_method": false}, "notes_on_the_results": {"notes": ["LAPW finds no maxima of the density that belong to no atom, but a small change of the density could create some.", "A run by PAW on the same build, with a cutoff of 700 eV, has no electrons outside the atoms, and the same charges within 0.01 e.", "The LAPW run was spin-polarised, and its cell of 4 atoms ended with an absolute magnetisation of 1.03 μB, for the first analysis's 1.03. Its warning lost_moment compares with the moments that it began with.", "The remaining notes are on the crystal's structure and ground state.", "The magnetic order is undecided, since a rougher run with opposed spins, which are slight within the atomic spheres, ended near or below parallel spins and wasn't followed up. DFT often gives a metal weak moments that the real one lacks, so this one's may not be real."]}, "run_times": {"this_property": ["r²SCAN single point with Bader charges, 2 runs (4 atoms, 1,600 k-points, spin-polarised): 34 to 45 s each on 16 vCPUs (Intel Xeon).", "r²SCAN all-electron LAPW single point with Bader charges (4 atoms, 1,600 k-points, spin-polarised): 5.3 min on 4 vCPUs (Intel Xeon).", "r²SCAN single point with Bader charges (4 atoms, 1,600 k-points, spin-polarised, 700 eV cutoff): 1.7 min on 4 vCPUs (Intel Xeon).", "Together these used 49 vCPU-minutes."]}}